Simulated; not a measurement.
{"formula": "K2TlCrI6", "space_group": "R-3", "property": "band gap", "method": {"name": "HSE06, without phonons or spin–orbit coupling, but for the values that name the coupling", "program": "dft", "known_error": "In our tests on 44 magnetic insulators of 3d metals, HSE06 missed the measured gap, mostly an edge of absorption, by 0.7 eV on average, and was usually too wide."}, "notes": ["Whether the gap is direct is judged in the zone of the magnetic cell, which is twice as large as the crystal's primitive cell and folds its bands.", "That is with the moments along c, and is only an estimate, since a magnet's band edges may be other states in the two methods.", "The remaining notes are on the crystal's structure and ground state.", "r²SCAN+U+rVV10 can choose the wrong magnetic order, or give one to a crystal that really has none."], "caution": "The crystal's structure or ground state is in some doubt; see the notes after the results.", "structure": {"cell": {"a": 8.563, "c": 19.184}, "sites": [["K", "6c", 0, 0, 0.2654], ["Tl", "3a", 0, 0, 0], ["Cr", "3b", 0, 0, 0.5], ["I", "18f", 0.0469, 0.4297, 0.2489]], "relaxed_in": "r²SCAN+U+rVV10 (U = 1 eV on Cr)", "starting_structure": "a calculated one from the Alexandria database"}, "values": {"band_gap_eV": 1.78, "gap_type": "indirect", "least_direct_gap_eV": 1.81, "band_gap_with_spin_orbit_eV": 1.68, "sizes_of_the_largest_moments_within_atomic_spheres_μB": {"Cr": 3.23}}, "ground_state": {"method": "r²SCAN+U+rVV10", "program": "dft", "energy_above_hull_meV_per_atom": 59, "band_gap_eV": 1.19, "band_gap_with_spin_orbit_eV": 1.09, "magnetic_order": "antiferromagnetic"}, "notes_on_the_results": {"notes": ["The gap with spin–orbit coupling is HSE06's, less the 0.10 eV that the coupling takes from the gap in r²SCAN+U+rVV10 on this structure.", "The remaining notes are on the crystal's structure and ground state.", "The crystal's relaxation moved far from the starting structure.", "The crystal's relaxation began in space group R3 with 10 atoms in the primitive cell, and ended within 0.03 Å of the higher symmetry of space group R-3.", "The ground state's band edges weren't searched for again with spin–orbit coupling, so its gap with that may be too wide."]}, "run_times": {"this_property": ["HSE06 single point with band energies (20 atoms, 12 k-points, bands at 8 k-points, spin-polarised): 3.0 min on 32 vCPUs (Intel Xeon)."]}}